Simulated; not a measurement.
{"formula": "AgTe", "space_group": "Pnma", "property": "the gap and the moments in a hybrid functional", "method": {"name": "a hybrid functional, starting from the crystal as relaxed in r²SCAN+rVV10", "program": "dft", "settings": {"hybrid": "r2SCANh"}, "run_in": "r²SCANh", "as_run": ["The DFT code calculated the crystal as relaxed in r²SCAN+rVV10, with no atom moved, in r²SCANh, which has 10% exact exchange at every range, with the rest of exchange and correlation from r²SCAN."], "in_general": "Bands and any moments are made self-consistent in the hybrid from the ground state's magnetic order, with atoms held and without spin–orbit coupling. The less a crystal screens, the more exact exchange it needs. In our tests against 125 nonmagnetic solids' measured gaps, HSE06 was mostly nearer where PBE0 gave under 5 eV, which averaged 0.5 too wide. PBE0 was nearer above. Beyond 6.5 eV both fell short. The DFT code gives the levels and the moments, and our own scripts find the band edges among them.", "caveats": ["Spin–orbit coupling, which is left out, may narrow this gap. In our tests on 257 tellurides, pooled over methods from PBE and r²SCAN to hybrids and G₀W₀, it took 0.2 eV off the gap in the median, and up to 0.6.", "Those differ slightly, which adds to the error of any difference between the runs, and can by itself fail a check."]}, "notes": ["The DFT code calculated the crystal as relaxed in r²SCAN+rVV10, with no atom moved, in r²SCANh, which has 10% exact exchange at every range, with the rest of exchange and correlation from r²SCAN."], "structure": {"cell": {"a": 19.889, "b": 8.942, "c": 4.656}, "sites": [["Ag", "4c", 0.0579, 0.25, 0.2106], ["Ag", "4c", 0.3457, 0.25, 0.2152], ["Ag", "8d", 0.0688, 0.0039, 0.6088], ["Te", "4c", 0.2402, 0.25, 0.8106], ["Te", "4c", 0.4747, 0.25, 0.7989], ["Te", "8d", 0.1586, 0.0227, 0.069]], "relaxed_in": "r²SCAN+rVV10", "starting_structure": "a measured one from the Crystallography Open Database"}, "values": {"band_gap_by_r²SCANh_in_eV": 0.94}, "notes_on_the_results": {"notes": ["Band gap (r²SCANh): 0.94 eV, indirect, from a point near k = (0, 0, 0.11) to Γ. At their nearest, the two edges' k-points lie 0.15 Å⁻¹ apart. The least direct gap is 0.96 eV, at Γ. Spin–orbit coupling, which is left out, may narrow this gap. In our tests on 257 tellurides, pooled over methods from PBE and r²SCAN to hybrids and G₀W₀, it took 0.2 eV off the gap in the median, and up to 0.6. r²SCAN+rVV10's own gap is 0.54 eV, and its least direct gap is 0.57 eV. Here k is in the reciprocal axes of the conventional cell."]}, "run_times": {"this_calculation": ["r²SCANh single point (32 atoms, 15 k-points): 58 s on 32 vCPUs (Intel Xeon).", "r²SCANh single point with band energies (32 atoms, 15 k-points, bands at 9 k-points): 85 s on 32 vCPUs (AMD EPYC).", "r²SCANh single point (32 atoms, 15 k-points): 3.9 min on 32 vCPUs (AMD EPYC).", "Together these used 3.4 vCPU-hours."]}}